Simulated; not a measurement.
{"formula": "Si2CN4", "space_group": "Aea2", "property": "a dopant's or impurity's charge states, levels and formation energy", "of": {"defect": "La on Si's site"}, "series": ["Guests on Si's site in Si2CN4 (Aea2)", "La on Si's site in different crystals"], "results": {"r²SCAN": {"method": {"name": "r²SCAN supercell at one k-point, searched from several starting structures in PBEsol, corrected for its size, and set against HSE06's band edges, with the energies of the states that are stable or nearly so from a larger supercell of 168 atoms", "program": "VASP 6.6.1 for the supercells and the alignment of the band edges, and our DFT code for the host's permittivities, gap in HSE06 and competing phases, with our own scripts for the search, the relaxations and the size correction", "known_error": "As it's run here, 23 levels of single acceptors were 0.20 eV from measured ones on average, or 48% of their mean depth, and mostly too deep. It gave no value for 1 more, which may be the harder ones. The tests of the method as it's run here weren't blind: the calculation, and our rules for which values count, were refined after results on those cases had been seen, though nothing was fitted to them. With earlier builds and no larger supercell, a blind test missed our pass mark on 15 acceptors, whose depths were 0.20 eV from measured ones on average (75% of the mean depth), and mostly too large. Localised holes have come out as much as 0.8 eV too deep, which for Zn in Ga₂O₃ was 108% of the measured depth. Formation energies were checked only for 8 interstitial 3d metals in Si, and were 0.43 eV (16%) from measured ones on average, and mostly too low.", "formation_energies": "They are VASP's, all raised by 0.03 eV, which is our DFT code's difference from it on single points at a charge of −1, each with its own elements. That is because VASP's PAW files here are lighter."}, "values": {"host_band_gap_in_HSE06_eV": 5.77, "stable_charges": null, "transition_levels": [{"charges": "+3/+1", "above_valence_band_eV": null, "below_conduction_band_eV": null}, {"charges": "+1/0", "above_valence_band_eV": null, "below_conduction_band_eV": null}, {"charges": "0/-1", "rests_on": "the carrier's orbital in the distorted cell without it, which avoids self-interaction", "above_valence_band_eV": 1.65, "below_conduction_band_eV": 4.12, "kind": "hole localised at the defect"}, {"charges": "-1/-3", "above_valence_band_eV": null, "below_conduction_band_eV": null}], "formation_energy_with_fermi_level_at_valence_band_top_eV": {"+3": 3.14, "+2": 3.6, "+1": null, "0": 3.51, "-1": 5.16, "-2": 10.54, "-3": null}, "formation_energy_with_fermi_level_in_mid_gap_eV": 2.27, "growth_for_these_energies": {"chemical_potentials_from_elements_at_0_K_eV": {"La": -5.03, "Si": -2.98}, "in_equilibrium_with": ["the phases into which the crystal would decompose, in its place", "elemental C", "solid La₂(CN₂)₃ (structure by analogy)", "solid Si₃N₄ from the Materials Project"]}, "unpaired_electrons": {"+3": 0, "0": 1, "-1": 0, "-3": 0}, "capture_of_a_carrier": {"charge_before": 0, "captures": "electron", "zero_phonon_line_eV": 4.12, "relaxation_energy_eV": 1.04, "mean_phonon_energy_meV": 84, "huang_rhys_factor": null, "classical_barrier_to_nonradiative_capture_eV": 2.3, "emission_peak_if_radiative_eV": 3.09, "emission_width_at_300_K_eV": 0.72}}, "bader_charges": {"method": "Bader's partition of r²SCAN's density in our DFT code, on VASP's structures and spins, in units of e. They are usually much smaller than formal charges.", "by_the_cell's_charge": {"+3": {"guest": 2.12, "atom_that_it_replaces": 3.25, "nearest_neighbours": [{"element": "C", "count": 1, "mean_charge": 1.64, "in_the_perfect_crystal": 1.94}, {"element": "N", "count": 5, "mean_charge": -1.79, "in_the_perfect_crystal": -1.93}]}, "−1": {"guest": 2.08, "atom_that_it_replaces": 3.25, "nearest_neighbours": [{"element": "C", "count": 1, "mean_charge": 1.59, "in_the_perfect_crystal": 1.94}, {"element": "N", "count": 4, "mean_charge": -2.05, "in_the_perfect_crystal": -2.26}]}, "−3": {"guest": 2.03, "atom_that_it_replaces": 3.25, "nearest_neighbours": [{"element": "C", "count": 1, "mean_charge": 1.6, "in_the_perfect_crystal": 1.94}, {"element": "N", "count": 4, "mean_charge": -2.06, "in_the_perfect_crystal": -2.26}]}}}, "second_code": {"method": "Our DFT code repeated the stable states in r²SCAN as single points on VASP's structures and spins, with its own PAW files and its own energies of the elements. It then searched each for a lower electronic state, with the spin free and the atoms held. The structures, the band edges, any change in a larger supercell and any hydrogen-like estimate are taken from the first calculation, so those aren't checked. For a localised carrier only the closed shell at its structure was repeated, since its energy is taken from that.", "levels_above_valence_band": {"(0/−1)": {"VASP_eV": 1.65, "dft_eV": 1.64, "difference_as_percent_of_the_gap": -0.2}}, "formation_energy_from_the_elements_in_mid_gap": {"VASP_eV": 0.18, "dft_eV": 0.21, "difference_as_percent": 17.1}, "search_by_charge": {"+3": "It found no state more than 0.05 eV lower.", "−1": "It found no state more than 0.05 eV lower.", "−3": "It found no state more than 0.05 eV lower."}}}, "HSE06": {"method": {"name": "HSE06 supercell at one k-point, with the atoms relaxed from where r²SCAN left them after a search in PBEsol, and corrected for its size, with r²SCAN's changes of energy in a larger supercell of 168 atoms", "program": "Our DFT code, after the semilocal runs in VASP 6.6.1, with our own scripts for the search, the relaxations and the size correction", "known_error": "As it's run here, 22 levels of single acceptors were 0.12 eV from measured ones on average, or 29% of their mean depth. It gave no value for 2 more, which may be the harder ones. The tests of the method as it's run here weren't blind: the calculation, and our rules for which values count, were refined after results on those cases had been seen, though nothing was fitted to them. It usually binds a localised hole less deeply than the study in r²SCAN does."}, "values": {"host_band_gap_eV": 5.78, "stable_charges": null, "transition_levels": [{"charges": "+3/+1", "above_valence_band_eV": 0.34, "below_conduction_band_eV": 5.44}, {"charges": "+1/0", "above_valence_band_eV": 0.35, "below_conduction_band_eV": 5.43}, {"charges": "0/-1", "above_valence_band_eV": 1.13, "below_conduction_band_eV": 4.65}, {"charges": "-1/-3", "above_valence_band_eV": null, "below_conduction_band_eV": null}], "capture_of_a_carrier": {"charge_before": 0, "captures": "electron", "zero_phonon_line_eV": 4.65, "relaxation_energy_eV": 1.18, "mean_phonon_energy_meV": 88, "huang_rhys_factor": null, "classical_barrier_to_nonradiative_capture_eV": 2.56, "emission_peak_if_radiative_eV": 3.47, "emission_width_at_300_K_eV": 0.78}}, "second_code": {"method": "For a random sample, VASP repeated this study in HSE06 with its own PAW files, from the same structures of r²SCAN's, which it relaxed. It shares the host's gap, the step from the supercell's k-point to the valence-band top, the permittivity and r²SCAN's changes in a larger supercell. It tried only the spins that r²SCAN had, and made no search for a lower state.", "levels_above_valence_band": {"(+3/+1)": {"dft_eV": 0.34, "VASP_eV": 0.29, "difference_as_percent_of_the_gap": -0.9}, "(+1/0)": {"dft_eV": 0.35, "VASP_eV": 0.36, "difference_as_percent_of_the_gap": 0.1}, "(0/−1)": {"dft_eV": 1.14, "VASP_eV": 1.14, "difference_as_percent_of_the_gap": 0.1}}, "formation_energy_from_the_elements_in_mid_gap": {"dft_eV": 0.46, "VASP_eV": 0.49, "difference_as_percent": 6.5}}}, "DD-RSH-CAM": {"method": {"name": "DD-RSH-CAM supercell at one k-point, with the atoms relaxed from where r²SCAN left them after a search in PBEsol, and corrected for its size, with r²SCAN's changes of energy in a larger supercell of 168 atoms", "program": "Our DFT code, after the semilocal runs in VASP 6.6.1, with our own scripts for the search, the relaxations and the size correction", "known_error": "As it's run here, 20 levels of single acceptors were 0.53 eV from measured ones on average, or 122% of their mean depth, and mostly too deep. We count that as a miss. It gave no value for 4 more, which may be the harder ones. The tests of the method as it's run here weren't blind: the calculation, and our rules for which values count, were refined after results on those cases had been seen, though nothing was fitted to them. Localised holes have come out over 1 eV too deep, which for Li in MgO is over 150% of the measured depth."}, "values": {"host_band_gap_eV": 7.46, "stable_charges": null, "transition_levels": [{"charges": "+3/+1", "above_valence_band_eV": 1.08, "below_conduction_band_eV": 6.38}, {"charges": "+1/0", "above_valence_band_eV": 1.37, "below_conduction_band_eV": 6.09}, {"charges": "0/-1", "above_valence_band_eV": 2.12, "below_conduction_band_eV": 5.33}, {"charges": "-1/-3", "above_valence_band_eV": null, "below_conduction_band_eV": null}], "capture_of_a_carrier": {"charge_before": 0, "captures": "electron", "zero_phonon_line_eV": 5.33, "relaxation_energy_eV": 1.36, "mean_phonon_energy_meV": 90, "huang_rhys_factor": null, "classical_barrier_to_nonradiative_capture_eV": 2.9, "emission_peak_if_radiative_eV": 3.97, "emission_width_at_300_K_eV": 0.85}}, "second_code": {"method": "For a random sample, VASP repeated this study in DD-RSH-CAM with its own PAW files, from the same structures of r²SCAN's, which it relaxed. It shares the host's gap, the step from the supercell's k-point to the valence-band top, the permittivity and r²SCAN's changes in a larger supercell. It tried only the spins that r²SCAN had, and made no search for a lower state.", "levels_above_valence_band": {"(+3/+1)": {"dft_eV": 1.07, "VASP_eV": 1.0, "difference_as_percent_of_the_gap": -1.0}, "(+1/0)": {"dft_eV": 1.37, "VASP_eV": 1.39, "difference_as_percent_of_the_gap": 0.3}, "(0/−1)": {"dft_eV": 2.12, "VASP_eV": 2.15, "difference_as_percent_of_the_gap": 0.3}}}}}, "agreement": "This defect has no settled list of stable charges in r²SCAN, HSE06 or DD-RSH-CAM, so the functionals aren't compared on those, or on whether it has donor or acceptor levels. Of the levels that can be compared, (+1/0) differs most: HSE06 and DD-RSH-CAM put it 6% and 18% of the way up their gaps, and differ by 12% of the gap. Levels that aren't settled in r²SCAN, HSE06 and DD-RSH-CAM are left out of this comparison, and may differ more. These results aren't independent: the hybrids start from r²SCAN's structures and spins, or from each other's, and try no other charge, and r²SCAN takes HSE06's band edges.", "formation_energy_from_the_elements_in_mid_gap": {"about": "The guest comes from its element at 0 K, and any atom that it replaces returns to its own, so no compound limits their chemical potentials. The Fermi level is in the middle of HSE06's gap, and each method has its own lowest charge there. The elements have r²SCAN's structures and magnetic orders in each method, but for weak moments and moves worth under 0.05 eV, and any change that r²SCAN found in a larger supercell is added in each. Unless it's noted otherwise, the r²SCAN and rev-vdW-DF2 values are VASP's, shifted by our DFT code's difference from it on single points in r²SCAN. The HSE06 value comes from the same code and supercells as its levels, with no dispersion forces. The rev-vdW-DF2 value comes from single points in VASP on r²SCAN's structures and spins, at each charge within 0.5 eV of the lowest in r²SCAN. HSE06's and rev-vdW-DF2's formation energies haven't been checked against measurements. HSE06's value rests on elemental La, and a hybrid is poorly suited to a metal with partly filled d bands.", "r²SCAN": {"program": "VASP, shifted towards our DFT code", "charge": -1, "energy_eV": 0.21}, "HSE06": {"program": "our DFT code", "charge": -1, "energy_eV": 0.46, "by_charge_with_fermi_level_at_valence_band_top_eV": {"+3": 1.18, "+1": 1.86, "0": 2.22, "−1": 3.35}}, "rev-vdW-DF2": {"program": "VASP, shifted towards our DFT code", "charge": -1, "energy_eV": 0.05}, "agreement": {"on_the_sign": "too near zero to tell", "spread_eV": 0.41, "spread_as_percent_of_the_mean_size": 171}}, "explaining_quantities": {"about": "These are for the first supercell, and the charges that came out stable, except those whose energy is only an estimate. Each functional relaxes from the last one's structure, and stops once it's predicted to gain under 8 meV more (16 in r²SCAN, after its first step), so distances may be a few hundredths of an Å off its own minimum, or still the last one's. One k-point can split bonds that should be equal, by as much as 6% for a soft centre in a narrow gap, and so a splitting of that size doesn't show a real distortion. A guest's move off its site may be false too. Orbitals are Kohn–Sham ones at the supercell's one k-point, which misses the band edges, and count from that functional's own valence-band top with no correction for the cell's charge, so they aren't transition levels. The nearest atoms needn't all be bonded.", "host_band_edges_on_r²SCAN's_structure_with_the_mean_potentials_aligned": {"r²SCAN": {"valence_band_top_eV": 0.0, "conduction_band_bottom_eV": 4.94}, "HSE06": {"valence_band_top_eV": -0.61, "conduction_band_bottom_eV": 5.17}}, "host_static_permittivity_in_r²SCAN_principal_values": [5.0, 5.1, 8.9], "r²SCAN": {"moments_and_shares": "within VASP's atomic spheres", "nearest_atoms_of_the_replaced_atom_Å": {"N": [1.69, 1.72, 1.73, 1.73]}, "by_charge": {"+3": {"is_settled": false, "nearest_atoms_Å": {"N": [2.3, 2.52, 2.63, 2.69, 2.8], "C": [2.58]}, "guest_off_its_site_Å": 2.36, "largest_move_of_a_host_atom_Å": 1.31, "the_cell's_moment_μB": 0, "highest_filled_orbital": {"eV": 0.04, "percent_on_the_guest": 2}, "lowest_empty_orbital": {"eV": 1.73, "percent_on_the_guest": 0}}, "0": {"is_settled": false, "nearest_atoms_Å": {"N": [2.3, 2.4, 2.57, 2.81, 2.86], "C": [2.67]}, "guest_off_its_site_Å": 1.32, "largest_move_of_a_host_atom_Å": 1.73, "percent_of_the_trapped_carrier_on_the_guest": 1}, "-1": {"is_settled": false, "nearest_atoms_Å": {"N": [2.32, 2.39, 2.44, 2.6, 2.84], "C": [2.72]}, "guest_off_its_site_Å": 1.05, "largest_move_of_a_host_atom_Å": 1.91, "the_cell's_moment_μB": 0, "highest_filled_orbital": {"eV": 0.31, "percent_on_the_guest": 2}, "lowest_empty_orbital": {"eV": 4.69, "percent_on_the_guest": 75}}, "-3": {"is_settled": false, "nearest_atoms_Å": {"N": [2.3, 2.36, 2.38, 2.51], "C": [2.79]}, "guest_off_its_site_Å": 0.94, "largest_move_of_a_host_atom_Å": 1.87, "the_cell's_moment_μB": 0, "highest_filled_orbital": {"eV": 1.59, "percent_on_the_guest": 0}, "lowest_empty_orbital": {"eV": 4.54, "percent_on_the_guest": 12}}}}, "HSE06": {"moments_and_shares": "Hirshfeld's and Voronoi's, in our DFT code", "nearest_atoms_of_the_replaced_atom_Å": {"N": [1.69, 1.72, 1.73, 1.73]}, "by_charge": {"+3": {"is_settled": false, "nearest_atoms_Å": {"N": [2.3, 2.48, 2.63, 2.68, 2.78], "C": [2.55]}, "guest_off_its_site_Å": 2.35, "largest_move_of_a_host_atom_Å": 1.34, "the_cell's_moment_μB": 0, "highest_filled_orbital": {"eV": 0.01, "percent_on_the_guest": 1}, "lowest_empty_orbital": {"eV": 3.0, "percent_on_the_guest": 0}}, "+1": {"is_settled": false, "nearest_atoms_Å": {"N": [2.3, 2.55, 2.55, 2.71, 2.85], "C": [2.61]}, "guest_off_its_site_Å": 1.47, "largest_move_of_a_host_atom_Å": 1.67, "the_cell's_moment_μB": 2, "moment_on_the_guest_μB": 0.01, "highest_filled_orbital": {"eV": 0.11, "percent_on_the_guest": 1}, "lowest_empty_orbital": {"eV": 1.35, "percent_on_the_guest": 1}}, "0": {"is_settled": false, "nearest_atoms_Å": {"N": [2.31, 2.4, 2.55, 2.8, 2.86], "C": [2.66]}, "guest_off_its_site_Å": 1.3, "largest_move_of_a_host_atom_Å": 1.72, "the_cell's_moment_μB": 1, "moment_on_the_guest_μB": 0.01, "highest_filled_orbital": {"eV": 0.19, "percent_on_the_guest": 1}, "lowest_empty_orbital": {"eV": 1.92, "percent_on_the_guest": 1}}, "-1": {"is_settled": false, "nearest_atoms_Å": {"N": [2.32, 2.38, 2.43, 2.58, 2.84], "C": [2.71]}, "guest_off_its_site_Å": 1.03, "largest_move_of_a_host_atom_Å": 1.9, "the_cell's_moment_μB": 0, "highest_filled_orbital": {"eV": 0.26, "percent_on_the_guest": 1}, "lowest_empty_orbital": {"eV": 5.69, "percent_on_the_guest": 32}}, "-3": {"is_settled": false, "nearest_atoms_Å": {"N": [2.3, 2.35, 2.37, 2.5], "C": [2.8]}, "guest_off_its_site_Å": 0.91, "largest_move_of_a_host_atom_Å": 1.84, "the_cell's_moment_μB": 0, "highest_filled_orbital": {"eV": 1.51, "percent_on_the_guest": 0}, "lowest_empty_orbital": {"eV": 5.49, "percent_on_the_guest": 4}}}}, "DD-RSH-CAM": {"moments_and_shares": "Hirshfeld's and Voronoi's, in our DFT code", "nearest_atoms_of_the_replaced_atom_Å": {"N": [1.69, 1.72, 1.73, 1.73]}, "by_charge": {"+3": {"is_settled": false, "nearest_atoms_Å": {"N": [2.3, 2.47, 2.63, 2.69, 2.8], "C": [2.56]}, "guest_off_its_site_Å": 2.39, "largest_move_of_a_host_atom_Å": 1.4, "the_cell's_moment_μB": 0, "highest_filled_orbital": {"eV": 0.05, "percent_on_the_guest": 1}, "lowest_empty_orbital": {"eV": 4.86, "percent_on_the_guest": 0}}, "+1": {"is_settled": false, "nearest_atoms_Å": {"N": [2.28, 2.51, 2.59, 2.76], "C": [2.63]}, "guest_off_its_site_Å": 1.49, "largest_move_of_a_host_atom_Å": 1.59, "the_cell's_moment_μB": 2, "moment_on_the_guest_μB": 0.01, "highest_filled_orbital": {"eV": 0.14, "percent_on_the_guest": 1}, "lowest_empty_orbital": {"eV": 3.44, "percent_on_the_guest": 2}}, "0": {"is_settled": false, "nearest_atoms_Å": {"N": [2.29, 2.38, 2.52, 2.81], "C": [2.7]}, "guest_off_its_site_Å": 1.26, "largest_move_of_a_host_atom_Å": 1.69, "the_cell's_moment_μB": 1, "moment_on_the_guest_μB": 0.0, "highest_filled_orbital": {"eV": 0.24, "percent_on_the_guest": 1}, "lowest_empty_orbital": {"eV": 4.0, "percent_on_the_guest": 1}}, "-1": {"is_settled": false, "nearest_atoms_Å": {"N": [2.32, 2.36, 2.39, 2.53], "C": [2.74]}, "guest_off_its_site_Å": 0.95, "largest_move_of_a_host_atom_Å": 1.89, "the_cell's_moment_μB": 0, "highest_filled_orbital": {"eV": 0.28, "percent_on_the_guest": 1}, "lowest_empty_orbital": {"eV": 7.34, "percent_on_the_guest": 35}}, "-3": {"is_settled": false, "nearest_atoms_Å": {"N": [2.3, 2.33, 2.36, 2.47], "C": [2.86]}, "guest_off_its_site_Å": 0.83, "largest_move_of_a_host_atom_Å": 1.79, "the_cell's_moment_μB": 0, "highest_filled_orbital": {"eV": 1.46, "percent_on_the_guest": 0}, "lowest_empty_orbital": {"eV": 7.15, "percent_on_the_guest": 6}}}}}, "structure": {"host": {"relaxed_in": "r²SCAN", "relaxed_by": "our DFT code", "cell": {"a": 5.467, "b": 13.926, "c": 4.85}, "sites": [["Si", "8b", 0.097, 0.2023, 0], ["C", "4a", 0, 0, 0.0491], ["N", "8b", 0.0282, 0.0856, 0.0553], ["N", "8b", 0.1257, 0.228, 0.6543]], "starting_structure": "a calculated one from the Materials Project"}, "defect_in_r²SCAN": {"supercell_vectors_Å": [[10.935, 0.0, 0.0], [5.467, -6.963, -7.274], [5.467, 6.963, -7.274]], "the_16_nearest_atoms_from_the_guest_by_charge_Å": {"+3, not settled": [["N", 1.01, 2.03, -0.38], ["N", -0.1, 0.01, 2.51], ["C", 0.04, -1.17, 2.3], ["N", 2.55, -0.09, -0.63], ["N", -2.59, -0.01, -0.76], ["N", 0.24, -2.23, 1.67], ["N", 0.35, 0.11, -2.86], ["C", -2.57, -1.23, -0.83], ["N", -1.66, 2.53, -0.28], ["Si", 2.52, 1.63, -1.0], ["Si", -0.14, 3.12, -0.97], ["C", 0.22, -1.07, -3.17], ["C", 3.05, -1.2, -0.82], ["N", -2.37, -2.4, -0.78], ["Si", -2.88, 1.62, -1.12], ["N", 0.96, 2.9, 2.3]], "0, not settled": [["N", 0.84, 1.57, -1.46], ["N", -0.62, 1.99, 1.19], ["N", 0.15, -1.18, 2.27], ["C", 0.14, -2.15, 1.57], ["N", 2.24, 1.25, 1.14], ["N", 2.31, -0.61, -1.57], ["N", 0.1, -2.93, 0.57], ["N", -2.49, -0.5, -1.6], ["N", -1.85, 2.03, -1.25], ["Si", -2.05, 2.44, 0.43], ["Si", 2.3, 1.07, -2.07], ["Si", -0.38, 2.51, -2.07], ["C", -2.55, -1.72, -1.75], ["Si", -0.4, 2.34, 2.8], ["C", 2.74, -1.75, -1.73], ["N", -3.29, 1.42, 1.14]], "-1, not settled": [["N", 0.53, 1.48, -1.71], ["N", -0.95, 1.97, 0.96], ["N", 1.98, 1.08, 0.94], ["N", -0.2, -1.4, 2.18], ["C", -0.22, -2.31, 1.41], ["N", 2.05, -0.7, -1.84], ["N", -0.23, -3.04, 0.38], ["Si", 1.99, 0.99, -2.31], ["N", -2.2, 1.97, -1.5], ["Si", -2.39, 2.33, 0.19], ["Si", -0.71, 2.4, -2.3], ["Si", 2.07, 0.93, 2.61], ["N", -2.89, -0.61, -1.88], ["Si", -0.71, 2.26, 2.58], ["C", 2.44, -1.85, -1.98], ["N", 0.54, 1.33, 3.35]], "-3, not settled": [["N", 0.62, 1.0, -1.98], ["N", -0.92, 2.02, 0.81], ["N", 2.03, 0.99, 0.76], ["N", -0.1, -1.64, 1.9], ["C", -0.08, -2.55, 1.11], ["N", -2.08, 1.73, -1.67], ["Si", -2.34, 2.28, -0.02], ["Si", -0.56, 2.09, -2.46], ["Si", 2.09, 0.84, 2.42], ["N", -0.07, -3.33, 0.14], ["N", 0.56, 1.26, 3.14], ["Si", 2.2, 0.7, -2.57], ["Si", -0.71, 2.32, 2.47], ["N", -3.0, -0.78, -2.0], ["Si", 3.06, 2.07, -0.02], ["N", -3.57, 1.26, 0.71]]}}}, "notes": {"on all the methods": ["Charges from +3 to −3 were calculated, in a supercell of 84 atoms whose images lie 10.9 Å apart. There, at one mean-value k-point, away from Γ, VASP relaxed 137 defect structures with PBEsol, and then, with r²SCAN, the best at each charge that the defect held. A relaxation stops, often at its first step in the second functional, once it is predicted to gain under 4 meV more in the first or 8 meV in the second (16 after its first step), and that gain is counted. One that runs out of steps may have up to 50 meV left. The size correction (after Kumagai and Oba) uses a static permittivity of 5.0 to 8.9 by axis. Of the structures in PBEsol, 84 began from random distortions, at charges of +3, +2, +1, 0, −1, −2 and −3, and eight of these came to no usable end. Where PBEsol left other forms near the best there, the lowest few were relaxed in r²SCAN too. Last, nine in PBEsol began from the best structure of a nearby charge. That stage, with its finds carried to nearby charges, lowered the first supercell's own state by 0.34 eV at −3. Since the first supercell's size can decide between close structures, one more of them, at a charge of −3, was relaxed in r²SCAN in a larger one too. No clearly lower state came of that.", "At a charge of +3 it has moved so far that it is really an interstitial beside a vacancy.", "This La has its usual valence at a charge of −1, so at −3 the last electrons may be trapped on the host's atoms beside it.", "This La has no valence electron left to give once the defect's charge is −1, so at +3 the further holes are on the host's atoms.", "Only the nearest neighbours are listed, so longer bonds may be left out.", "Every value leaves out spin–orbit coupling, which in r²SCAN hardly changes the host's gap.", "The host was relaxed with its symmetry kept. On a coarser k-mesh that both codes took, VASP's gap with the supercell's PAW files differs from our DFT code's in HSE06 by +0.001 eV (+0.0%), and in DD-RSH-CAM by +0.026 eV (+0.4%).", "DD-RSH-CAM's share of exact exchange comes from the electronic permittivity in r²SCAN, and wasn't made self-consistent. Fitted to the screening in the random-phase approximation on r²SCAN's bands, its inverse range is 1.31 Å⁻¹.", "The search can still miss a lower structure. In 91 settled defects of a random sample, twelve further random starting structures at each charge that they held lowered the least energy at some Fermi level by over 0.1 eV in 11, in r²SCAN's first supercell. The median of those falls was 0.4 eV (17% of the gap), and the largest 1.9 eV. Counting unstable charges too, 27 of 424 states fell by over 0.1 eV. This record's values include no such further random structures.", "At a charge of −3, the stage with random starts replaced the search's earlier state, for a gain of under 0.5 eV. That earlier state may not have gone on to any larger supercell or hybrid, where it could be the lower. ", "To scale any error here, 0.1 eV is 1.7% of this crystal's gap in HSE06. The tests and other runs of ours that the methods' notes cite mostly used earlier builds of the programs."], "on r²SCAN": ["Aligned by the mean electrostatic potential, HSE06's valence-band top lies 0.61 eV below r²SCAN's, and its conduction-band bottom 0.23 eV above r²SCAN's, whose gap is 4.94 eV with the supercell's settings. Unless it is said below, a deep level stays put while those edges move, so its depth changes by that edge's shift.", "With r²SCAN, VASP also relaxed the states that are stable or nearly so in a larger supercell, of 168 atoms whose images lie 13.9 Å apart, and corrected them likewise. That changed their energies by −0.01 eV at +3, +0.07 eV at +2, +0.05 eV at 0 with the hole trapped, +0.04 eV at −1, +0.07 eV at −2 and −0.07 eV at −3. The results include those changes, while the structures and the relaxation that follows a capture are the first cell's. Any other charge takes the change of the nearest one that was repeated without a trapped carrier. Counting from the valence-band top, the first cell alone gave (+3/0) unsettled at 0.10 eV; (0/−1) at 1.66 eV; (−1/−3) at 5.09 eV. Not all of that is settled.", "The level (+1/0) isn't given: a further electron may well be held like the one before it, but this method can't show how deeply. At the level (0/−1) the hole is localised on a single N (one with 1 La and 2 Si neighbours). Its energy is taken from the orbital that it empties, in the distorted cell with that orbital filled, since r²SCAN would spread it out, and moves with the valence-band top from r²SCAN to HSE06.", "At a charge of −1, it has 4 N at 2.32 to 2.60 Å and 1 C at 2.72 Å, where Si had 4 N at 1.69 to 1.73 Å and 1 C at 2.88 Å, and lies 1.0 Å off the site, and one N atom has moved 1.9 Å away from the defect's site. At a charge of −3, it has 4 N at 2.30 to 2.51 Å and 1 C at 2.79 Å, where Si had 4 N at 1.69 to 1.73 Å and 1 C at 2.88 Å, and lies 0.9 Å off the site, and one N atom has moved 1.9 Å away from the defect's site. At a charge of +3, it has 5 N at 2.30 to 2.80 Å and 1 C at 2.58 Å, where Si had 4 N at 1.69 to 1.73 Å (of which 2 N are now 3.82 to 4.06 Å away), and lies 2.4 Å off the site, and 2 N atoms have moved 1.0 to 1.3 Å off their sites, and two N have formed a bond of 1.27 Å. At a charge of 0 the defect has the localised hole. 71% of its orbital is on one N. The N's 2 bonds to Si, of 1.68 Å, lengthen by 0.05 Å, and its bond to La, of 2.44 Å, lengthens by 0.37 Å.", "By these energies the crystal can't form from N₂ at 1000 K and 1 bar (−1.03 eV for N), so, of the growths that its competing phases allow, the one that needs the least of that gas is taken, whether or not it is the best. These energies put the crystal 82 meV per atom above its competing phases of other formulas, so it is taken as level with them, which narrows the chemical potentials' range or fixes them.", "At a charge of 0 the defect can capture an electron from the conduction-band bottom, which frees 4.12 eV. The atoms then move, by 4.9 amu^½ Å in mass-weighted distance, and give 1.04 eV to phonons, so the emission peaks at 3.09 eV. Of that relaxation, 0.28 eV is the correction for the cell's size, mostly for the ions' polarisation beyond it. The motion and its forces are only those within the cell. By the forces that set off that motion, the phonons' mean energy is 84 meV. That makes the band 0.70 eV wide at half its height in the cold, and 0.72 eV at 300 K. The two states' parabolas cross 2.3 eV up, which is the classical barrier to capture without light. Any error in HSE06's gap passes into these energies. Stiff modes rule the phonons' mean energy, and far softer ones the atoms' motion, so that Huang–Rhys factor can't be trusted. The electron is taken from its band's edge, though by this method it first traps itself in this crystal, by 1.38 eV, which would lower the zero-phonon line by as much. In our tests of an earlier version of this method in GaN, emission peaks were 0.15 to 0.9 eV too low, or 4 to 26% of its gap.", "Where La has a partly filled d or f shell, its levels are less sure, since r²SCAN misplaces such a shell. At a charge of −3 the search's last stage found a form 0.3 eV lower in PBEsol. It isn't counted, since it moved atoms too far out for this cell, may have distorted the crystal as a whole, or didn't settle in r²SCAN, so such a state isn't ruled out, and the energy and levels at that charge may be off by as much. The search stops at a charge of −3, though the defect may have room for more electrons. So a level may be missing, and the formation energy too high where the Fermi level is high.", "These further numbers aren't settled. A state at a charge of +1 isn't counted, since this method can't put a further, loosely held hole on the same footing as the trapped first one. If it is counted, then by r²SCAN's own states, at +3, +2, +1, 0, −1, −2 and −3, without the trapped one, (+2/+1) lies 0.32 eV inside the valence band, (+3/+1) lies 0.07 eV above the valence-band top and (+1/0) lies 0.54 eV above the valence-band top.", "At a charge of −3 a lower form was found that couldn't be counted, so its energy and levels aren't settled. There is only a bound on the energy at a charge of +1, so the levels on either side aren't settled. By this method a hole also traps itself in the perfect crystal, by 0.30 eV, so no more than the rest of its depth binds it to the defect.", "These numbers aren't settled, and are only for information. The charges that came out stable are +3, 0, −1 and −3. With the Fermi level at the valence-band top, the formation energy came out at 9.12 eV or less at a charge of +1 and 15.23 eV at −3. A bound isn't a run's energy, but that of the next charge with a weakly bound carrier added. Counted from the valence-band top, the runs put the level (+3/0) at 0.12 eV and the level (−1/−3) at 5.04 eV.", "With the Fermi level less than 0.62 eV below the conduction-band bottom its energy is below zero, so it would form until it had pushed the Fermi level back. No growth is in equilibrium with so unstable a crystal. ", "The supercell's shape and volume were held, and the strain around this La reaches its images, so the formation energies may be too high or too low.", "The size correction reaches 2.8 eV in the first supercell, so the energy at a charge of +3 is less sure. HSE06 often makes so wide a gap too narrow, by a few tenths of an eV or, in the widest, by over 2 eV, so levels may lie further from one edge or both than is given, and one just inside the true gap may be missed. The edges' error also passes into the formation energies of charged states, and of those with a shallow or localised carrier.", "The chemical potentials rest on energies at 0 K in r²SCAN, by our DFT code, of the elements, the host and any competing phases, each relaxed within its symmetry and searched for lower magnetic states in small cells. Those phases were picked from lists of known and predicted crystals by earlier calculations and learned potentials' estimates, so one may have been missed. Unmeasured cells that seem to be only the host with a little of the guest weren't counted.", "The potentials depend on a compound of which our lists have no measured structure. If it isn't really so stable, the defect would usually cost less."], "on HSE06": ["Our DFT code then relaxed the perfect cell and eight of the defect's structures in HSE06, on the same lattice. The perfect cell's atoms moved by up to 0.01 Å, which gained 0.07 eV, and the defect's structures were given the same moves beforehand. The valence-band top and the gap of 5.78 eV are HSE06's by our DFT code for the crystal's own cell, whose atoms were relaxed likewise, but on a k-mesh and with its symmetry kept. That widened the gap by 0.01 eV.", "The study in r²SCAN has these doubts. At a charge of −3 a lower form was found that couldn't be counted, so its energy and levels aren't settled. There is only a bound on the energy at a charge of +1, so the levels on either side aren't settled. By this method a hole also traps itself in the perfect crystal, by 0.30 eV, so no more than the rest of its depth binds it to the defect. The hybrid started only from its structures, so a level beside a charge of −3 isn't settled here either.", "At each structure's end our DFT code searched for a lower electronic state, with the net spin free. The atoms were held in that search, so it can miss a state that is lower only once they have moved. For the states that count it found none more than 0.03 eV lower.", "With r²SCAN, VASP also relaxed the states that are stable or nearly so in a larger supercell, of 168 atoms whose images lie 13.9 Å apart, and corrected them likewise. That changed their energies by −0.01 eV at +3, +0.07 eV at +2, +0.05 eV at 0, +0.04 eV at −1, +0.07 eV at −2 and −0.07 eV at −3. HSE06 wasn't run in that cell, and its energies at those charges are given the same changes. Any other charge takes the change of the nearest one that was repeated without a trapped carrier. Where its own hole is spread and not trapped, that state takes the change of the one without it.", "As the Fermi level rises through the gap, the defect's charge seems to go from +3 to +1, then 0, then −1, then −3. (+3/+1) lies 0.34 eV above the valence-band top and 5.44 eV below the conduction-band bottom. It takes more than one electron at once (negative U), and there the charge +2 lies 0.20 eV higher. (+1/0) lies 0.35 eV above the valence-band top and 5.43 eV below the conduction-band bottom. (0/−1) lies 1.13 eV above the valence-band top and 4.65 eV below the conduction-band bottom. (−1/−3) isn't settled, and came out 5.03 eV above the valence-band top and 0.75 eV below the conduction-band bottom. It takes more than one electron at once (negative U), and there the charge −2 lies 0.49 eV higher.", "Counting from the valence-band top, the study from r²SCAN's energies, in HSE06's gap of 5.77 eV on r²SCAN's structure, has (+3/0) unsettled at 0.12 eV; (0/−1) at 1.65 eV; (−1/−3) at 5.04 eV. That study's energy at a charge of 0 isn't plain r²SCAN's, whose self-interaction tends to spread a carrier. The trapped hole's energy is taken from its orbital, as calculated in the same structure without that carrier. Not all of that study's levels are settled.", "At a charge of −1, it has 4 N at 2.32 to 2.58 Å and 1 C at 2.71 Å, where Si had 4 N at 1.69 to 1.73 Å and 1 C at 2.87 Å, and lies 1.0 Å off the site, and one N atom has moved 1.9 Å away from the defect's site. At a charge of 0, with one unpaired electron and 69% of the atoms' spin on one N, it has 4 N at 2.31 to 2.80 Å and 1 C at 2.66 Å, where Si had 4 N at 1.69 to 1.73 Å, and lies 1.3 Å off the site, and one N atom has moved 1.7 Å away from the defect's site. At a charge of +1, with two unpaired electrons and 69% of the atoms' spin on two N, it has 4 N at 2.30 to 2.71 Å and 1 C at 2.61 Å, where Si had 4 N at 1.69 to 1.73 Å (of which 1 N is now 2.91 Å away), and lies 1.5 Å off the site, and one N atom has moved 1.7 Å away from the defect's site. At a charge of −3, it has 4 N at 2.30 to 2.50 Å and 1 C at 2.80 Å, where Si had 4 N at 1.69 to 1.73 Å and 1 C at 2.87 Å, and lies 0.9 Å off the site, and one N atom has moved 1.8 Å away from the defect's site. At a charge of +3, it has 5 N at 2.30 to 2.78 Å and 1 C at 2.55 Å, where Si had 4 N at 1.69 to 1.73 Å (of which 2 N are now 3.84 to 4.06 Å away), and lies 2.4 Å off the site, and 2 N atoms have moved 1.0 to 1.3 Å off their sites, and two N have formed a bond of 1.24 Å.", "The defect's own relaxation in HSE06 gained 0.05 eV at +3, 0.04 eV at +2, 0.16 eV at +1, 0.02 eV at 0, 0.03 eV at −1, 0.04 eV at −2 and 0.03 eV at −3. With self-interaction taken out, the study in r²SCAN traps a hole 1.65 eV from the valence-band top, at a charge of 0. Methods can differ by half an eV or more on such a carrier, even on one structure.", "At a charge of 0 the defect can capture an electron from the conduction-band bottom, which frees 4.65 eV. The atoms then move, by 5.1 amu^½ Å in mass-weighted distance, and give 1.18 eV to phonons, so the emission peaks at 3.47 eV. Of that relaxation, 0.28 eV is the correction for the cell's size, mostly for the ions' polarisation beyond it. The motion and its forces are only those within the cell. By the forces that set off that motion, the phonons' mean energy is 88 meV. That makes the band 0.76 eV wide at half its height in the cold, and 0.78 eV at 300 K. The two states' parabolas cross 2.6 eV up, which is the classical barrier to capture without light. Any error in HSE06's gap passes into these energies. Stiff modes rule the phonons' mean energy, and far softer ones the atoms' motion, so that Huang–Rhys factor can't be trusted. This hybrid's light, as it's calculated here, wasn't checked against measurement.", "Where La has a partly filled d or f shell, its levels are less sure, since its starting structures and spins come from semilocal functionals, and a hybrid too can misplace such a shell. At a charge of −3 the search's last stage found a form 0.3 eV lower in PBEsol. It isn't counted, since it moved atoms too far out for this cell, may have distorted the crystal as a whole, or didn't settle in r²SCAN, so such a state isn't ruled out, and the energy and levels at that charge may be off by as much. The search stops at a charge of −3, though the defect may have room for more electrons. So a level may be missing where the Fermi level is high.", "HSE06 often makes so wide a gap too narrow, by a few tenths of an eV or, in the widest, by over 2 eV, so levels may lie further from one edge or both than is given, and one just inside the true gap may be missed.", "The search can miss holes that are trapped on separate anions, and the hybrid was given a further start for them only where its notes say so, on one choice of atoms. So a state with several holes may lie lower than any here, by some tenths of an eV or more, which would move or add levels on the valence band's side."], "on DD-RSH-CAM": ["Our DFT code then relaxed the perfect cell and eight of the defect's structures in DD-RSH-CAM, on the same lattice. The perfect cell's atoms moved by up to 0.05 Å, which gained 0.36 eV, and the defect's structures were given the same moves beforehand. The valence-band top and the gap of 7.46 eV are DD-RSH-CAM's by our DFT code for the crystal's own cell, whose atoms were relaxed likewise, but on a k-mesh and with its symmetry kept. That widened the gap by 0.04 eV. DD-RSH-CAM's share of exact exchange falls from 100% at short range to 30% at long range, which is the inverse of the crystal's electronic permittivity, and is half way between at 0.4 Å.", "The study in r²SCAN has these doubts. At a charge of −3 a lower form was found that couldn't be counted, so its energy and levels aren't settled. There is only a bound on the energy at a charge of +1, so the levels on either side aren't settled. By this method a hole also traps itself in the perfect crystal, by 0.30 eV, so no more than the rest of its depth binds it to the defect. The hybrid started only from its structures, so a level beside a charge of −3 isn't settled here either.", "At each structure's end our DFT code searched for a lower electronic state, with the net spin free. The atoms were held in that search, so it can miss a state that is lower only once they have moved. For the states that count it found none more than 0.03 eV lower.", "With r²SCAN, VASP also relaxed the states that are stable or nearly so in a larger supercell, of 168 atoms whose images lie 13.9 Å apart, and corrected them likewise. That changed their energies by −0.01 eV at +3, +0.07 eV at +2, +0.05 eV at 0, +0.04 eV at −1, +0.07 eV at −2 and −0.07 eV at −3. DD-RSH-CAM wasn't run in that cell, and its energies at those charges are given the same changes. Any other charge takes the change of the nearest one that was repeated without a trapped carrier. Where its own hole is spread and not trapped, that state takes the change of the one without it.", "As the Fermi level rises through the gap, the defect's charge seems to go from +3 to +1, then 0, then −1, then −3. (+3/+1) lies 1.08 eV above the valence-band top and 6.38 eV below the conduction-band bottom. It takes more than one electron at once (negative U), and there the charge +2 lies 0.37 eV higher. (+1/0) lies 1.37 eV above the valence-band top and 6.09 eV below the conduction-band bottom. (0/−1) lies 2.12 eV above the valence-band top and 5.33 eV below the conduction-band bottom. (−1/−3) isn't settled, and came out 6.10 eV above the valence-band top and 1.36 eV below the conduction-band bottom. It takes more than one electron at once (negative U), and there the charge −2 lies 0.57 eV higher.", "Counting from the valence-band top, the study from r²SCAN's energies, in HSE06's gap of 5.8 eV, has (+3/0) unsettled at 0.12 eV; (0/−1) at 1.65 eV; (−1/−3) at 5.04 eV. That puts (0/−1) 4.12 eV and (−1/−3) 0.74 eV below HSE06's conduction-band bottom. That study's energy at a charge of 0 isn't plain r²SCAN's, whose self-interaction tends to spread a carrier. The trapped hole's energy is taken from its orbital, as calculated in the same structure without that carrier. Not all of that study's levels are settled.", "At a charge of −1, it has 4 N at 2.32 to 2.53 Å and 1 C at 2.74 Å, where Si had 4 N at 1.69 to 1.73 Å and 1 C at 2.87 Å, and lies 1.0 Å off the site, and one N atom has moved 1.9 Å away from the defect's site. At a charge of 0, with one unpaired electron and 76% of the atoms' spin on one N, it has 3 N at 2.29 to 2.52 Å and 1 C at 2.70 Å, where Si had 4 N at 1.69 to 1.73 Å and 1 C at 2.87 Å (of which 1 N is now 2.81 Å away), and lies 1.3 Å off the site, and one N atom has moved 1.7 Å away from the defect's site. At a charge of +1, with two unpaired electrons and 76% of the atoms' spin on two N, it has 4 N at 2.28 to 2.76 Å and 1 C at 2.63 Å, where Si had 4 N at 1.69 to 1.73 Å (of which 1 N is now 3.02 Å away), and lies 1.5 Å off the site, and one N atom has moved 1.6 Å away from the defect's site. At a charge of −3, it has 4 N at 2.30 to 2.47 Å, where Si had 4 N at 1.69 to 1.73 Å, and lies 0.8 Å off the site, and one N atom has moved 1.8 Å away from the defect's site. At a charge of +3, it has 5 N at 2.30 to 2.80 Å and 1 C at 2.56 Å, where Si had 4 N at 1.69 to 1.73 Å (of which 2 N are now 3.92 to 4.11 Å away), and lies 2.4 Å off the site, and one N atom has moved 1.4 Å off its site, and two N have formed a bond of 1.23 Å.", "The defect's own relaxation in DD-RSH-CAM gained 0.31 eV at +3, 0.26 eV at +2, 0.48 eV at +1, 0.17 eV at 0, 0.15 eV at −1, 0.23 eV at −2 and 0.17 eV at −3. With self-interaction taken out, the study in r²SCAN traps a hole 1.65 eV from the valence-band top, at a charge of 0. Methods can differ by half an eV or more on such a carrier, even on one structure.", "At a charge of 0 the defect can capture an electron from the conduction-band bottom, which frees 5.33 eV. The atoms then move, by 5.8 amu^½ Å in mass-weighted distance, and give 1.36 eV to phonons, so the emission peaks at 3.97 eV. Of that relaxation, 0.30 eV is the correction for the cell's size, mostly for the ions' polarisation beyond it. The motion and its forces are only those within the cell. By the forces that set off that motion, the phonons' mean energy is 90 meV. That makes the band 0.82 eV wide at half its height in the cold, and 0.85 eV at 300 K. The two states' parabolas cross 2.9 eV up, which is the classical barrier to capture without light. Any error in DD-RSH-CAM's gap passes into these energies. Stiff modes rule the phonons' mean energy, and far softer ones the atoms' motion, so that Huang–Rhys factor can't be trusted. This hybrid's light, as it's calculated here, wasn't checked against measurement.", "Where La has a partly filled d or f shell, its levels are less sure, since its starting structures and spins come from semilocal functionals, and a hybrid too can misplace such a shell. At a charge of −3 the search's last stage found a form 0.3 eV lower in PBEsol. It isn't counted, since it moved atoms too far out for this cell, may have distorted the crystal as a whole, or didn't settle in r²SCAN, so such a state isn't ruled out, and the energy and levels at that charge may be off by as much. The search stops at a charge of −3, though the defect may have room for more electrons. So a level may be missing where the Fermi level is high.", "The search can miss holes that are trapped on separate anions, and the hybrid was given a further start for them only where its notes say so, on one choice of atoms. So a state with several holes may lie lower than any here, by some tenths of an eV or more, which would move or add levels on the valence band's side."]}, "run_times": ["HSE06 single point, with a search for lower states, in our DFT code, 2 runs (84 atoms): 72 to 262 s each on 8 vCPUs (AMD EPYC).", "HSE06 relaxation, with a search for lower states, in our DFT code, 9 runs (84 atoms): 236 to 3,173 s each on 8 vCPUs (AMD EPYC, Intel Xeon).", "HSE06 band edges of the host in our DFT code (14 atoms): 15 s on 16 vCPUs (AMD EPYC).", "HSE06 relaxation of the host's own cell in our DFT code (14 atoms): 46 s on 8 vCPUs (Intel Xeon).", "HSE06 band edges of the host in our DFT code (14 atoms): 40 s on 8 vCPUs (AMD EPYC).", "DD-RSH-CAM single point, with a search for lower states, in our DFT code, 2 runs (84 atoms): 198 to 283 s each on 8 vCPUs (AMD EPYC).", "DD-RSH-CAM relaxation, with a search for lower states, in our DFT code, 10 runs (84 atoms): 471 to 3,842 s each on 8 vCPUs (AMD EPYC, Intel Xeon).", "DD-RSH-CAM band edges of the host in our DFT code (14 atoms): 22 s on 16 vCPUs (AMD EPYC).", "DD-RSH-CAM relaxation of the host's own cell in our DFT code (14 atoms): 86 s on 8 vCPUs (AMD EPYC).", "DD-RSH-CAM band edges of the host in our DFT code (14 atoms): 120 s on 8 vCPUs (Intel Xeon).", "HSE06 single point of a reference in our DFT code, 2 runs (2 to 4 atoms): 13 to 67 s each on 8 vCPUs (AMD EPYC).", "r²SCAN single point, with a search for lower states, in our DFT code, 5 runs (84 atoms): 35 to 229 s each on 8 vCPUs (AMD EPYC, Intel Xeon).", "r²SCAN single point of a reference in our DFT code, 2 runs (2 to 4 atoms): 3 to 13 s each on 8 vCPUs (AMD EPYC, Intel Xeon)."]}